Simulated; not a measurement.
{"formula": "Ba2TiTaO6", "space_group": "Immm", "property": "Bader charges", "method": {"name": "r²SCAN+U (U = 1.4 eV on Ti), with Bader's analysis of the density", "program": "our DFT code", "known_error": "In our tests on over 100 crystals, our DFT code's and VASP's mean charges of an element differed by 0.01 e in the median, and by about 0.3 e at most, in perchlorates, where our DFT code's match a calculation with all the electrons."}, "notes": ["A Bader charge is not an oxidation state: in a salt it's usually smaller, and in an alloy it also counts how the atoms share the space.", "Our own script averages the atoms' charges, and gives any maximum of the density on a bond between two like atoms of a non-metal or metalloid to those atoms.", "The values leave out spin–orbit coupling.", "The remaining notes are on the crystal's structure and ground state.", "r²SCAN+U can choose the wrong magnetic order, or give one to a crystal that really has none.", "A U can give moments to a compound with one d electron that really has none, as it does the metal SrVO₃, and VO₂, whose ions really pair.", "With a U, an order of the d orbitals can distort a crystal far more than it really does."], "caution": "The crystal's structure or ground state is in some doubt; see the notes after the results.", "structure": {"cell": {"a": 5.701, "b": 5.788, "c": 8.22}, "sites": [["Ba", "4i", 0, 0, 0.2483], ["Ti", "2b", 0, 0.5, 0.5], ["Ta", "2d", 0.5, 0, 0.5], ["O", "4j", 0.5, 0, 0.2569], ["O", "8n", 0.2481, 0.255, 0]], "relaxed_in": "r²SCAN+U (U = 1.4 eV on Ti)", "starting_structure": "a calculated one from the Open Quantum Materials Database"}, "values": {"mean_charges_e": {"Ba": 1.58, "Ti": 2.09, "Ta": 2.94, "O": -1.36}, "mean_basin_volumes_Å3": {"Ba": 21.1, "Ti": 8.1, "Ta": 8.9, "O": 12.7}}, "ground_state": {"method": "r²SCAN+U", "program": "our DFT code", "energy_above_hull_meV_per_atom": 0, "magnetic_order": "antiferromagnetic"}, "notes_on_the_results": {"notes": ["The remaining notes are on the crystal's structure and ground state.", "The crystal's relaxation began in space group Fm-3m with 10 atoms in the primitive cell, and didn't keep that symmetry.", "Against the structure on which the magnetic orders were first compared, the lowest one's relaxation strains the crystal by up to 1.1%."]}, "run_times": {"this_property": ["Our DFT code, r²SCAN+U single point with Bader charges (20 atoms, 150 k-points, spin-polarised): 37 s on 16 vCPUs (AMD EPYC)."]}}